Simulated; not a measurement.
{"formula": "Ca2Pd", "space_group": "P-62m", "property": "Bader charges", "method": {"name": "r²SCAN, with Bader's analysis of the density", "program": "our DFT code", "known_error": "In our tests on over 100 crystals, our DFT code's and VASP's mean charges of an element differed by 0.01 e in the median, and by about 0.3 e at most, in perchlorates, where our DFT code's match a calculation with all the electrons."}, "notes": ["Sites are numbered by element in the order of the structure's list, and are given only where an element's atoms differ by 0.05 e or more.", "A Bader charge is not an oxidation state: in a salt it's usually smaller, and in an alloy it also counts how the atoms share the space.", "Our own script averages the atoms' charges, and gives any maximum of the density on a bond between two like atoms of a non-metal or metalloid to those atoms.", "Electrons between the atoms, as in an electride, count as an atom's unless the density has a maximum there."], "caution": "The crystal's structure or ground state is in some doubt; see the notes after the results.", "values": {"mean_charges_e": {"Ca": 1.23, "Pd": -2.46}, "charges_of_unlike_sites_e": {"Ca1": 1.27, "Ca2": 1.19, "Pd1": -2.76, "Pd2": -2.31}, "mean_basin_volumes_Å3": {"Ca": 16.8, "Pd": 47.2}}, "structure": {"cell": {"a": 7.949, "c": 4.423}, "sites": [["Ca", "3f", 0.4113, 0, 0], ["Ca", "3g", 0.7427, 0, 0.5], ["Pd", "1a", 0, 0, 0], ["Pd", "2d", "1/3", "2/3", 0.5]], "relaxed_in": "r²SCAN", "starting_structure": "a calculated one from the Open Quantum Materials Database"}, "ground_state": {"method": "r²SCAN", "program": "our DFT code", "energy_above_hull_meV_per_atom": 37, "magnetic_order": "none"}, "notes_on_the_results": {"notes": ["The remaining notes are on the crystal's structure and ground state.", "Another structure of this formula, one built by analogy with a form of Sr₂Pd, in space group Pnma, lies 9 meV per atom below the crystal."]}, "run_times": {"this_property": ["Our DFT code, r²SCAN single point with Bader charges (9 atoms, 539 k-points): 19 s on 4 vCPUs (AMD EPYC)."]}}